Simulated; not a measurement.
{"material": "amorphous Sc₀.₉Lu₀.₁O₁.₅ on GaN", "family": "amorphous insulators on GaN and silicon carbide", "design": {"channel": "GaN", "host": "Sc", "guest": "Lu", "share": 0.1, "nitrogen": 0}, "what": "one periodic stack of partly crystallised Sc₀.₉Lu₀.₁O₁.₅ and GaN(0001), with two interfaces", "formula": "Ga120Lu4Sc40H18N120O75", "method": "Quenched from the melt with the learned potential PET-MAD, and partly relaxed in r²SCAN with the channel's inner planes held. The barriers use this stack's line-up, HSE06 edges for the channel, and dielectric-dependent PBE0 edges for the vibrating glass. The channel is two mirrored halves, whose backs are capped with hydrogen and face each other across a gap.", "check_against_measurements": {"summary": "Barriers for holes were compared with 18 photoemission values from three groups, mostly of simple oxides on GaN. A change of insulator within one group's values was 0.63 eV off, against 1.03 eV for predicting no change, but among the metal oxides alone it was hardly better than predicting no change. Barriers for electrons failed the same check (1.6 eV off, no better than no change), and oxynitrides, the interface's own dipole and the other properties are unchecked.", "properties": {"barrier for holes": {"bar": "missed, with an error in a change of 0.63 eV, where 0.5 was allowed and predicting no change gives 1.03", "least_change_taken_as_resolved": "0.65 eV"}}, "failed": {"barrier for electrons": "an error in a change of 1.63 eV, against a bar of 0.50 and 1.60 for predicting no change"}}, "known_limit": "Against 12 measured cases on GaN and SiC, ten of this method's conduction edges were within about 0.8 eV, as often high as low. MgO's was about 3 eV too low, and that of an oxide of Al and Ti 1.5 eV too high. So a change in the barrier for electrons between insulators was no better than predicting none.", "caveats": ["By our own rule, a cell is partly crystallised if its cations' strongest Bragg peak is over half a perfect crystal's. Glassy ones have 0.15 to 0.4 of it, and some lie between.", "The hybrid's gaps of these glasses can miss those of real films by about 2 eV either way. Silica's is 9.9 eV against a measured 8.9 (Afanas'ev and Stesmans, 2000), and MgO's barriers on GaN are 2.3 eV for holes and 0.1 for electrons, against a measured 1.2 and 2.8 (Supardan and colleagues, 2019)."], "quench_ps": 13.8, "partly_crystallised": true, "strongest_bragg_peak_of_the_cations": 0.652, "barriers_ev": {"electrons": 1.657, "holes": 1.08}, "r2scan_gap_at_one_k_point_ev": 2.419, "largest_force_left_ev_angstrom": 0.094, "structure_from_learned_potential": {"lattice_angstrom": [[9.567, 5.524, 0.0], [-9.567, 5.524, 0.0], [0.0, 0.0, 44.327]], "sites_fractional": [["Ga", 0.0096, 0.4978, 0.6322], ["Ga", 0.1731, 0.8318, 0.633], ["Ga", 0.0061, 0.9984, 0.6327], ["Ga", 0.1727, 0.3315, 0.6341], ["Ga", 0.3388, 0.6639, 0.6336], ["Ga", 0.3402, 0.1654, 0.6336], ["Ga", 0.5037, 0.4961, 0.6332], ["Ga", 0.6721, 0.8295, 0.6322], ["Ga", 0.5057, 0.9976, 0.6331], ["Ga", 0.6698, 0.3285, 0.6321], ["Ga", 0.8393, 0.6651, 0.6307], ["Ga", 0.8397, 0.1638, 0.6335], ["N", 0.1734, 0.6659, 0.6185], ["N", 0.3403, 0.9998, 0.6186], ["N", 0.173, 0.1659, 0.6191], ["N", 0.3369, 0.4977, 0.6187], ["N", 0.5048, 0.8306, 0.6189], ["N", 0.5046, 0.3311, 0.6184], ["N", 0.6697, 0.6625, 0.6181], ["N", 0.8381, 0.9963, 0.6183], ["N", 0.6724, 0.163, 0.6186], ["N", 0.8392, 0.496, 0.6186], ["N", 0.007, 0.8329, 0.618], ["N", 0.0054, 0.3294, 0.6187], ["Ga", 0.1678, 0.6669, 0.5745], ["Ga", 0.3343, 0.0003, 0.5746], ["Ga", 0.1677, 0.1669, 0.5748], ["Ga", 0.3335, 0.4996, 0.5747], ["Ga", 0.5003, 0.8329, 0.5746], ["Ga", 0.5002, 0.333, 0.5744], ["Ga", 0.6665, 0.6659, 0.5741], ["Ga", 0.834, 0.9997, 0.5744], ["Ga", 0.6674, 0.1659, 0.5745], ["Ga", 0.8341, 0.4991, 0.5743], ["Ga", 0.0014, 0.8338, 0.5742], ["Ga", 0.0008, 0.3325, 0.5746], ["N", 0.0, 0.5, 0.5599], ["N", 0.1667, 0.8333, 0.5599], ["N", 0.0, 0.0, 0.5599], ["N", 0.1667, 0.3333, 0.5599], ["N", 0.3333, 0.6667, 0.5599], ["N", 0.3333, 0.1667, 0.5599], ["N", 0.5, 0.5, 0.5599], ["N", 0.6667, 0.8333, 0.5599], ["N", 0.5, 0.0, 0.5599], ["N", 0.6667, 0.3333, 0.5599], ["N", 0.8333, 0.6667, 0.5599], ["N", 0.8333, 0.1667, 0.5599], ["Ga", 0.0, 0.5, 0.5158], ["Ga", 0.1667, 0.8333, 0.5158], ["Ga", 0.0, 0.0, 0.5158], ["Ga", 0.1667, 0.3333, 0.5158], ["Ga", 0.3333, 0.6667, 0.5158], ["Ga", 0.3333, 0.1667, 0.5158], ["Ga", 0.5, 0.5, 0.5158], ["Ga", 0.6667, 0.8333, 0.5158], ["Ga", 0.5, 0.0, 0.5158], ["Ga", 0.6667, 0.3333, 0.5158], ["Ga", 0.8333, 0.6667, 0.5158], ["Ga", 0.8333, 0.1667, 0.5158], ["N", 0.1667, 0.6667, 0.5013], ["N", 0.3333, 1.0, 0.5013], ["N", 0.1667, 0.1667, 0.5013], ["N", 0.3333, 0.5, 0.5013], ["N", 0.5, 0.8333, 0.5013], ["N", 0.5, 0.3333, 0.5013], ["N", 0.6667, 0.6667, 0.5013], ["N", 0.8333, 1.0, 0.5013], ["N", 0.6667, 0.1667, 0.5013], ["N", 0.8333, 0.5, 0.5013], ["N", 0.0, 0.8333, 0.5013], ["N", 1.0, 0.3333, 0.5013], ["Ga", 0.1667, 0.6667, 0.4572], ["Ga", 0.3333, 1.0, 0.4572], ["Ga", 0.1667, 0.1667, 0.4572], ["Ga", 0.3333, 0.5, 0.4572], ["Ga", 0.5, 0.8333, 0.4572], ["Ga", 0.5, 0.3333, 0.4572], ["Ga", 0.6667, 0.6667, 0.4572], ["Ga", 0.8333, 1.0, 0.4572], ["Ga", 0.6667, 0.1667, 0.4572], ["Ga", 0.8333, 0.5, 0.4572], ["Ga", 0.0, 0.8333, 0.4572], ["Ga", 1.0, 0.3333, 0.4572], ["N", 0.0, 0.5, 0.4428], ["N", 0.1667, 0.8333, 0.4428], ["N", 0.0, 0.0, 0.4428], ["N", 0.1667, 0.3333, 0.4428], ["N", 0.3333, 0.6667, 0.4428], ["N", 0.3333, 0.1667, 0.4428], ["N", 0.5, 0.5, 0.4428], ["N", 0.6667, 0.8333, 0.4428], ["N", 0.5, 0.0, 0.4428], ["N", 0.6667, 0.3333, 0.4428], ["N", 0.8333, 0.6667, 0.4428], ["N", 0.8333, 0.1667, 0.4428], ["Ga", 0.0, 0.5, 0.3986], ["Ga", 0.1667, 0.8333, 0.3986], ["Ga", 0.0, 0.0, 0.3986], ["Ga", 0.1667, 0.3333, 0.3986], ["Ga", 0.3333, 0.6667, 0.3986], ["Ga", 0.3333, 0.1667, 0.3986], ["Ga", 0.5, 0.5, 0.3986], ["Ga", 0.6667, 0.8333, 0.3986], ["Ga", 0.5, 0.0, 0.3986], ["Ga", 0.6667, 0.3333, 0.3986], ["Ga", 0.8333, 0.6667, 0.3986], ["Ga", 0.8333, 0.1667, 0.3986], ["N", 0.1667, 0.6667, 0.3842], ["N", 0.3333, 1.0, 0.3842], ["N", 0.1667, 0.1667, 0.3842], ["N", 0.3333, 0.5, 0.3842], ["N", 0.5, 0.8333, 0.3842], ["N", 0.5, 0.3333, 0.3842], ["N", 0.6667, 0.6667, 0.3842], ["N", 0.8333, 1.0, 0.3842], ["N", 0.6667, 0.1667, 0.3842], ["N", 0.8333, 0.5, 0.3842], ["N", 0.0, 0.8333, 0.3842], ["N", 1.0, 0.3333, 0.3842], ["H", 0.3333, 1.0, 0.3612], ["H", 0.1667, 0.1667, 0.3612], ["H", 0.3333, 0.5, 0.3612], ["H", 0.5, 0.8333, 0.3612], ["H", 0.6667, 0.6667, 0.3612], ["H", 0.6667, 0.1667, 0.3612], ["H", 0.8333, 0.5, 0.3612], ["H", 0.0, 0.8333, 0.3612], ["H", 1.0, 0.3333, 0.3612], ["Ga", 0.9991, 0.5026, 0.9996], ["Ga", 0.1648, 0.8379, 0.9984], ["Ga", 0.9976, 0.0015, 0.9996], ["Ga", 0.1648, 0.3368, 0.9989], ["Ga", 0.3278, 0.6668, 0.0005], ["Ga", 0.3309, 0.1695, 0.9985], ["Ga", 0.496, 0.5007, 0.0005], ["Ga", 0.6646, 0.8345, 0.0017], ["Ga", 0.4974, 0.0055, 0.0011], ["Ga", 0.6621, 0.3344, 0.001], ["Ga", 0.8309, 0.6699, 0.0008], ["Ga", 0.8323, 0.168, 0.001], ["N", 0.1631, 0.6707, 0.0141], ["N", 0.3293, 0.0031, 0.0142], ["N", 0.1644, 0.1692, 0.0133], ["N", 0.3301, 0.5014, 0.0145], ["N", 0.4963, 0.8355, 0.0143], ["N", 0.4957, 0.3333, 0.0148], ["N", 0.6632, 0.6667, 0.015], ["N", 0.8322, 0.0013, 0.0149], ["N", 0.6661, 0.1696, 0.0149], ["N", 0.8314, 0.5018, 0.014], ["N", 0.9977, 0.8358, 0.0144], ["N", 0.0, 0.3371, 0.0145], ["Ga", 0.1661, 0.6675, 0.0583], ["Ga", 0.3323, 0.0004, 0.0583], ["Ga", 0.1667, 0.1672, 0.0579], ["Ga", 0.3327, 0.4999, 0.0585], ["Ga", 0.4994, 0.8335, 0.0586], ["Ga", 0.4991, 0.3328, 0.0586], ["Ga", 0.6662, 0.6663, 0.0589], ["Ga", 0.8338, 0.0003, 0.0588], ["Ga", 0.6668, 0.1671, 0.0588], ["Ga", 0.8335, 0.5002, 0.0584], ["Ga", 0.0002, 0.8339, 0.0584], ["Ga", 0.0007, 0.3343, 0.0584], ["N", 0.0, 0.5, 0.073], ["N", 0.1667, 0.8333, 0.073], ["N", 0.0, 0.0, 0.073], ["N", 0.1667, 0.3333, 0.073], ["N", 0.3333, 0.6667, 0.073], ["N", 0.3333, 0.1667, 0.073], ["N", 0.5, 0.5, 0.073], ["N", 0.6667, 0.8333, 0.073], ["N", 0.5, 0.0, 0.073], ["N", 0.6667, 0.3333, 0.073], ["N", 0.8333, 0.6667, 0.073], ["N", 0.8333, 0.1667, 0.073], ["Ga", 0.0, 0.5, 0.1172], ["Ga", 0.1667, 0.8333, 0.1172], ["Ga", 0.0, 0.0, 0.1172], ["Ga", 0.1667, 0.3333, 0.1172], ["Ga", 0.3333, 0.6667, 0.1172], ["Ga", 0.3333, 0.1667, 0.1172], ["Ga", 0.5, 0.5, 0.1172], ["Ga", 0.6667, 0.8333, 0.1172], ["Ga", 0.5, 0.0, 0.1172], ["Ga", 0.6667, 0.3333, 0.1172], ["Ga", 0.8333, 0.6667, 0.1172], ["Ga", 0.8333, 0.1667, 0.1172], ["N", 0.1667, 0.6667, 0.1316], ["N", 0.3333, 1.0, 0.1316], ["N", 0.1667, 0.1667, 0.1316], ["N", 0.3333, 0.5, 0.1316], ["N", 0.5, 0.8333, 0.1316], ["N", 0.5, 0.3333, 0.1316], ["N", 0.6667, 0.6667, 0.1316], ["N", 0.8333, 1.0, 0.1316], ["N", 0.6667, 0.1667, 0.1316], ["N", 0.8333, 0.5, 0.1316], ["N", 0.0, 0.8333, 0.1316], ["N", 1.0, 0.3333, 0.1316], ["Ga", 0.1667, 0.6667, 0.1758], ["Ga", 0.3333, 1.0, 0.1758], ["Ga", 0.1667, 0.1667, 0.1758], ["Ga", 0.3333, 0.5, 0.1758], ["Ga", 0.5, 0.8333, 0.1758], ["Ga", 0.5, 0.3333, 0.1758], ["Ga", 0.6667, 0.6667, 0.1758], ["Ga", 0.8333, 1.0, 0.1758], ["Ga", 0.6667, 0.1667, 0.1758], ["Ga", 0.8333, 0.5, 0.1758], ["Ga", 0.0, 0.8333, 0.1758], ["Ga", 1.0, 0.3333, 0.1758], ["N", 0.0, 0.5, 0.1902], ["N", 0.1667, 0.8333, 0.1902], ["N", 0.0, 0.0, 0.1902], ["N", 0.1667, 0.3333, 0.1902], ["N", 0.3333, 0.6667, 0.1902], ["N", 0.3333, 0.1667, 0.1902], ["N", 0.5, 0.5, 0.1902], ["N", 0.6667, 0.8333, 0.1902], ["N", 0.5, 0.0, 0.1902], ["N", 0.6667, 0.3333, 0.1902], ["N", 0.8333, 0.6667, 0.1902], ["N", 0.8333, 0.1667, 0.1902], ["Ga", 0.0, 0.5, 0.2344], ["Ga", 0.1667, 0.8333, 0.2344], ["Ga", 0.0, 0.0, 0.2344], ["Ga", 0.1667, 0.3333, 0.2344], ["Ga", 0.3333, 0.6667, 0.2344], ["Ga", 0.3333, 0.1667, 0.2344], ["Ga", 0.5, 0.5, 0.2344], ["Ga", 0.6667, 0.8333, 0.2344], ["Ga", 0.5, 0.0, 0.2344], ["Ga", 0.6667, 0.3333, 0.2344], ["Ga", 0.8333, 0.6667, 0.2344], ["Ga", 0.8333, 0.1667, 0.2344], ["N", 0.1667, 0.6667, 0.2488], ["N", 0.3333, 1.0, 0.2488], ["N", 0.1667, 0.1667, 0.2488], ["N", 0.3333, 0.5, 0.2488], ["N", 0.5, 0.8333, 0.2488], ["N", 0.5, 0.3333, 0.2488], ["N", 0.6667, 0.6667, 0.2488], ["N", 0.8333, 1.0, 0.2488], ["N", 0.6667, 0.1667, 0.2488], ["N", 0.8333, 0.5, 0.2488], ["N", 0.0, 0.8333, 0.2488], ["N", 1.0, 0.3333, 0.2488], ["H", 0.3333, 1.0, 0.2718], ["H", 0.1667, 0.1667, 0.2718], ["H", 0.3333, 0.5, 0.2718], ["H", 0.5, 0.8333, 0.2718], ["H", 0.6667, 0.6667, 0.2718], ["H", 0.6667, 0.1667, 0.2718], ["H", 0.8333, 0.5, 0.2718], ["H", 0.0, 0.8333, 0.2718], ["H", 1.0, 0.3333, 0.2718], ["O", 0.3165, 0.2305, 0.7869], ["Sc", 0.1782, 0.9911, 0.6996], ["Sc", 0.6747, 0.0286, 0.8773], ["Sc", 0.8832, 0.575, 0.8143], ["Sc", 0.8481, 0.4946, 0.6895], ["O", 0.8489, 0.1419, 0.6747], ["O", 0.9928, 0.333, 0.9071], ["O", 0.5081, 0.3524, 0.9065], ["Sc", 0.4927, 0.1592, 0.9311], ["O", 0.7874, 0.917, 0.7886], ["O", 0.1748, 0.3301, 0.6764], ["Sc", 0.6899, 0.993, 0.6992], ["O", 0.8103, 0.691, 0.8408], ["O", 0.653, 0.1668, 0.906], ["Sc", 0.6307, 0.9918, 0.766], ["Lu", 0.6626, 0.4939, 0.8683], ["Sc", 0.1213, 0.2255, 0.8668], ["O", 0.6639, 0.1197, 0.7283], ["O", 0.0146, 0.8423, 0.7254], ["Sc", 0.6566, 0.5089, 0.9352], ["O", 0.2562, 0.7327, 0.7888], ["O", 0.3225, 0.6716, 0.9587], ["O", 0.6521, 0.3335, 0.9588], ["O", 0.5328, 0.3078, 0.8371], ["O", 0.3329, 0.5121, 0.9054], ["Sc", 0.7086, 0.5336, 0.7568], ["O", 0.0419, 0.3279, 0.731], ["O", 0.6591, 0.8357, 0.96], ["O", 0.4845, 0.0455, 0.7839], ["O", 0.0241, 0.321, 0.7916], ["O", 0.2727, 0.2153, 0.8464], ["Sc", 0.6561, 0.7395, 0.8132], ["O", 0.7618, 0.163, 0.7884], ["Sc", 0.1662, 0.2953, 0.7659], ["O", 0.8896, 0.7034, 0.7772], ["O", 0.3487, 0.4993, 0.726], ["O", 0.7392, 0.3992, 0.7879], ["O", 0.7939, 0.4169, 0.8467], ["Sc", 0.1795, 0.519, 0.9301], ["O", 0.5135, 0.5586, 0.8466], ["Sc", 0.4934, 0.8421, 0.943], ["O", 0.4912, 0.4862, 0.9591], ["Sc", 0.5386, 0.172, 0.7026], ["Sc", 0.1971, 0.7581, 0.8656], ["Sc", 0.8484, 0.8102, 0.6988], ["O", 0.8391, 0.4753, 0.7324], ["O", 0.2553, 0.9451, 0.8394], ["O", 0.8483, 0.1806, 0.96], ["O", 0.8289, 0.1896, 0.849], ["Sc", 0.8573, 0.8601, 0.8689], ["O", 0.9898, 0.0036, 0.957], ["O", 0.9972, 0.0387, 0.8439], ["Sc", 0.1006, 0.7354, 0.7611], ["Sc", 0.1629, 0.0071, 0.9294], ["O", 0.0456, 0.1, 0.7846], ["O", 0.6774, 0.8191, 0.6747], ["O", 0.3433, 0.7253, 0.8492], ["Sc", 0.3591, 0.3278, 0.7034], ["O", 0.4904, 0.4882, 0.6746], ["O", 0.8421, 0.0002, 0.9037], ["O", 0.1413, 0.6487, 0.9035], ["O", 0.8112, 0.4981, 0.9083], ["Sc", 0.9511, 0.3947, 0.8659], ["Sc", 0.3447, 0.8293, 0.7], ["Lu", 0.9944, 0.6767, 0.9301], ["Sc", 0.4053, 0.8873, 0.8158], ["O", 0.6791, 0.8543, 0.8526], ["O", 0.3446, 0.6628, 0.676], ["O", 0.0105, 0.5442, 0.7833], ["O", 0.0187, 0.4953, 0.6743], ["O", 0.3452, 0.9947, 0.7231], ["O", 0.0018, 0.5084, 0.9574], ["Sc", 0.1514, 0.5211, 0.8121], ["Sc", 0.9424, 0.9116, 0.7627], ["O", 0.9908, 0.8492, 0.9048], ["O", 0.2961, 0.4797, 0.7909], ["O", 0.0517, 0.6004, 0.8419], ["O", 0.2012, 0.8486, 0.6742], ["O", 0.5373, 0.056, 0.8469], ["Sc", 0.0115, 0.1631, 0.7019], ["Sc", 0.523, 0.6511, 0.7007], ["O", 0.5859, 0.5566, 0.7881], ["O", 0.1641, 0.9395, 0.7775], ["O", 0.6902, 0.6742, 0.903], ["O", 0.1595, 0.1835, 0.9089], ["Sc", 0.3674, 0.1094, 0.7614], ["O", 0.5199, 0.9949, 0.6755], ["Sc", 0.1698, 0.4939, 0.702], ["O", 0.8217, 0.6755, 0.9585], ["Sc", 0.672, 0.2403, 0.8214], ["O", 0.5196, 0.8501, 0.9002], ["O", 0.1675, 0.3448, 0.9564], ["O", 0.6768, 0.324, 0.674], ["Sc", 0.3398, 0.3545, 0.9296], ["O", 0.5227, 0.8125, 0.7937], ["Sc", 0.1665, 0.0584, 0.8142], ["Sc", 0.4311, 0.4041, 0.814], ["O", 0.4933, 0.0104, 0.9593], ["O", 0.2108, 0.6705, 0.7293], ["O", 0.4887, 0.2857, 0.7311], ["Sc", 0.8979, 0.1183, 0.8105], ["O", 0.8532, 0.9822, 0.7245], ["O", 0.518, 0.8229, 0.7272], ["O", 0.1827, 0.168, 0.7252], ["O", 0.3515, 0.1679, 0.6759], ["Lu", 0.8172, 0.3253, 0.9333], ["Sc", 0.8081, 0.8379, 0.9334], ["Sc", 0.883, 0.3551, 0.7635], ["O", 0.3303, 0.039, 0.9026], ["Lu", 0.3748, 0.6637, 0.7616], ["O", 0.1172, 0.3903, 0.8491], ["Sc", 0.399, 0.1266, 0.8614], ["Sc", 0.986, 0.1661, 0.9329], ["O", 0.1466, 0.8508, 0.9573], ["Sc", 0.4696, 0.6737, 0.8758], ["O", 0.6874, 0.6589, 0.7243], ["O", 0.8503, 0.6628, 0.6721], ["O", 0.328, 0.1716, 0.956], ["O", 0.0159, 0.995, 0.6748]]}, "structure_after_r2scan": {"lattice_angstrom": [[9.567, 5.524, 0.0], [-9.567, 5.524, 0.0], [0.0, 0.0, 44.327]], "sites_fractional": [["Ga", 0.0077, 0.4975, 0.6324], ["Ga", 0.1716, 0.8317, 0.6327], ["Ga", 0.0041, 0.9981, 0.6326], ["Ga", 0.1711, 0.3313, 0.6342], ["Ga", 0.337, 0.6636, 0.6336], ["Ga", 0.3384, 0.1653, 0.6334], ["Ga", 0.5022, 0.4963, 0.6333], ["Ga", 0.6704, 0.8295, 0.6324], ["Ga", 0.5042, 0.9975, 0.633], ["Ga", 0.6682, 0.3284, 0.632], ["Ga", 0.8378, 0.6651, 0.6309], ["Ga", 0.8383, 0.1636, 0.6336], ["N", 0.1718, 0.6655, 0.6185], ["N", 0.3391, 0.9999, 0.6184], ["N", 0.1713, 0.1657, 0.619], ["N", 0.3354, 0.4975, 0.6187], ["N", 0.5033, 0.8304, 0.6189], ["N", 0.5032, 0.3314, 0.6184], ["N", 0.6685, 0.6627, 0.6182], ["N", 0.8365, 0.9962, 0.6183], ["N", 0.6713, 0.1631, 0.6186], ["N", 0.838, 0.4961, 0.6186], ["N", 0.0055, 0.8327, 0.618], ["N", 0.0042, 0.3295, 0.6188], ["Ga", 0.1676, 0.6668, 0.5745], ["Ga", 0.3343, 0.0004, 0.5746], ["Ga", 0.1675, 0.167, 0.5749], ["Ga", 0.3332, 0.4996, 0.5748], ["Ga", 0.5002, 0.8329, 0.5747], ["Ga", 0.5001, 0.3332, 0.5745], ["Ga", 0.6663, 0.666, 0.5743], ["Ga", 0.8338, 0.9996, 0.5745], ["Ga", 0.6673, 0.1659, 0.5746], ["Ga", 0.834, 0.4992, 0.5744], ["Ga", 0.0012, 0.8338, 0.5742], ["Ga", 0.0007, 0.3325, 0.5747], ["N", 0.0, 0.5, 0.5599], ["N", 0.1667, 0.8333, 0.5599], ["N", 0.0, 0.0, 0.5599], ["N", 0.1667, 0.3333, 0.5599], ["N", 0.3333, 0.6667, 0.5599], ["N", 0.3333, 0.1667, 0.5599], ["N", 0.5, 0.5, 0.5599], ["N", 0.6667, 0.8333, 0.5599], ["N", 0.5, 0.0, 0.5599], ["N", 0.6667, 0.3333, 0.5599], ["N", 0.8333, 0.6667, 0.5599], ["N", 0.8333, 0.1667, 0.5599], ["Ga", 0.0, 0.5, 0.5158], ["Ga", 0.1667, 0.8333, 0.5158], ["Ga", 0.0, 0.0, 0.5158], ["Ga", 0.1667, 0.3333, 0.5158], ["Ga", 0.3333, 0.6667, 0.5158], ["Ga", 0.3333, 0.1667, 0.5158], ["Ga", 0.5, 0.5, 0.5158], ["Ga", 0.6667, 0.8333, 0.5158], ["Ga", 0.5, 0.0, 0.5158], ["Ga", 0.6667, 0.3333, 0.5158], ["Ga", 0.8333, 0.6667, 0.5158], ["Ga", 0.8333, 0.1667, 0.5158], ["N", 0.1667, 0.6667, 0.5013], ["N", 0.3333, 1.0, 0.5013], ["N", 0.1667, 0.1667, 0.5013], ["N", 0.3333, 0.5, 0.5013], ["N", 0.5, 0.8333, 0.5013], ["N", 0.5, 0.3333, 0.5013], ["N", 0.6667, 0.6667, 0.5013], ["N", 0.8333, 1.0, 0.5013], ["N", 0.6667, 0.1667, 0.5013], ["N", 0.8333, 0.5, 0.5013], ["N", 0.0, 0.8333, 0.5013], ["N", 1.0, 0.3333, 0.5013], ["Ga", 0.1667, 0.6667, 0.4572], ["Ga", 0.3333, 1.0, 0.4572], ["Ga", 0.1667, 0.1667, 0.4572], ["Ga", 0.3333, 0.5, 0.4572], ["Ga", 0.5, 0.8333, 0.4572], ["Ga", 0.5, 0.3333, 0.4572], ["Ga", 0.6667, 0.6667, 0.4572], ["Ga", 0.8333, 1.0, 0.4572], ["Ga", 0.6667, 0.1667, 0.4572], ["Ga", 0.8333, 0.5, 0.4572], ["Ga", 0.0, 0.8333, 0.4572], ["Ga", 1.0, 0.3333, 0.4572], ["N", 0.0, 0.5, 0.4428], ["N", 0.1667, 0.8333, 0.4428], ["N", 0.0, 0.0, 0.4428], ["N", 0.1667, 0.3333, 0.4428], ["N", 0.3333, 0.6667, 0.4428], ["N", 0.3333, 0.1667, 0.4428], ["N", 0.5, 0.5, 0.4428], ["N", 0.6667, 0.8333, 0.4428], ["N", 0.5, 0.0, 0.4428], ["N", 0.6667, 0.3333, 0.4428], ["N", 0.8333, 0.6667, 0.4428], ["N", 0.8333, 0.1667, 0.4428], ["Ga", 0.0, 0.5, 0.3986], ["Ga", 0.1667, 0.8333, 0.3986], ["Ga", 0.0, 0.0, 0.3986], ["Ga", 0.1667, 0.3333, 0.3986], ["Ga", 0.3333, 0.6667, 0.3986], ["Ga", 0.3333, 0.1667, 0.3986], ["Ga", 0.5, 0.5, 0.3986], ["Ga", 0.6667, 0.8333, 0.3986], ["Ga", 0.5, 0.0, 0.3986], ["Ga", 0.6667, 0.3333, 0.3986], ["Ga", 0.8333, 0.6667, 0.3986], ["Ga", 0.8333, 0.1667, 0.3986], ["N", 0.1667, 0.6667, 0.3842], ["N", 0.3333, 1.0, 0.3842], ["N", 0.1667, 0.1667, 0.3842], ["N", 0.3333, 0.5, 0.3842], ["N", 0.5, 0.8333, 0.3842], ["N", 0.5, 0.3333, 0.3842], ["N", 0.6667, 0.6667, 0.3842], ["N", 0.8333, 1.0, 0.3842], ["N", 0.6667, 0.1667, 0.3842], ["N", 0.8333, 0.5, 0.3842], ["N", 0.0, 0.8333, 0.3842], ["N", 1.0, 0.3333, 0.3842], ["H", 0.3333, 1.0, 0.3612], ["H", 0.1667, 0.1667, 0.3612], ["H", 0.3333, 0.5, 0.3612], ["H", 0.5, 0.8333, 0.3612], ["H", 0.6667, 0.6667, 0.3612], ["H", 0.6667, 0.1667, 0.3612], ["H", 0.8333, 0.5, 0.3612], ["H", 0.0, 0.8333, 0.3612], ["H", 1.0, 0.3333, 0.3612], ["Ga", 0.9977, 0.5034, 0.9996], ["Ga", 0.163, 0.8386, 0.9984], ["Ga", 0.996, 0.002, 0.9995], ["Ga", 0.1633, 0.3375, 0.9988], ["Ga", 0.3263, 0.6672, 0.0004], ["Ga", 0.3291, 0.17, 0.9985], ["Ga", 0.4944, 0.5011, 0.0005], ["Ga", 0.6633, 0.8352, 0.0017], ["Ga", 0.4957, 0.0062, 0.0012], ["Ga", 0.6606, 0.3349, 0.001], ["Ga", 0.8295, 0.6704, 0.0009], ["Ga", 0.8313, 0.1689, 0.0011], ["N", 0.1621, 0.6716, 0.0141], ["N", 0.3279, 0.0038, 0.0143], ["N", 0.1629, 0.1699, 0.0134], ["N", 0.3288, 0.5021, 0.0145], ["N", 0.495, 0.8361, 0.0142], ["N", 0.4943, 0.3337, 0.0148], ["N", 0.6618, 0.6673, 0.015], ["N", 0.8308, 0.0018, 0.0149], ["N", 0.6647, 0.1701, 0.0149], ["N", 0.83, 0.5024, 0.014], ["N", 0.9962, 0.8365, 0.0144], ["N", 0.999, 0.338, 0.0146], ["Ga", 0.1659, 0.6676, 0.0582], ["Ga", 0.332, 0.0005, 0.0582], ["Ga", 0.1664, 0.1673, 0.0578], ["Ga", 0.3325, 0.4999, 0.0584], ["Ga", 0.4991, 0.8336, 0.0585], ["Ga", 0.4988, 0.3328, 0.0585], ["Ga", 0.666, 0.6664, 0.0588], ["Ga", 0.8337, 0.0004, 0.0587], ["Ga", 0.6666, 0.1671, 0.0588], ["Ga", 0.8333, 0.5003, 0.0583], ["Ga", 1.0, 0.834, 0.0583], ["Ga", 0.0007, 0.3344, 0.0584], ["N", 0.0, 0.5, 0.073], ["N", 0.1667, 0.8333, 0.073], ["N", 0.0, 0.0, 0.073], ["N", 0.1667, 0.3333, 0.073], ["N", 0.3333, 0.6667, 0.073], ["N", 0.3333, 0.1667, 0.073], ["N", 0.5, 0.5, 0.073], ["N", 0.6667, 0.8333, 0.073], ["N", 0.5, 0.0, 0.073], ["N", 0.6667, 0.3333, 0.073], ["N", 0.8333, 0.6667, 0.073], ["N", 0.8333, 0.1667, 0.073], ["Ga", 0.0, 0.5, 0.1172], ["Ga", 0.1667, 0.8333, 0.1172], ["Ga", 0.0, 0.0, 0.1172], ["Ga", 0.1667, 0.3333, 0.1172], ["Ga", 0.3333, 0.6667, 0.1172], ["Ga", 0.3333, 0.1667, 0.1172], ["Ga", 0.5, 0.5, 0.1172], ["Ga", 0.6667, 0.8333, 0.1172], ["Ga", 0.5, 0.0, 0.1172], ["Ga", 0.6667, 0.3333, 0.1172], ["Ga", 0.8333, 0.6667, 0.1172], ["Ga", 0.8333, 0.1667, 0.1172], ["N", 0.1667, 0.6667, 0.1316], ["N", 0.3333, 1.0, 0.1316], ["N", 0.1667, 0.1667, 0.1316], ["N", 0.3333, 0.5, 0.1316], ["N", 0.5, 0.8333, 0.1316], ["N", 0.5, 0.3333, 0.1316], ["N", 0.6667, 0.6667, 0.1316], ["N", 0.8333, 1.0, 0.1316], ["N", 0.6667, 0.1667, 0.1316], ["N", 0.8333, 0.5, 0.1316], ["N", 0.0, 0.8333, 0.1316], ["N", 1.0, 0.3333, 0.1316], ["Ga", 0.1667, 0.6667, 0.1758], ["Ga", 0.3333, 1.0, 0.1758], ["Ga", 0.1667, 0.1667, 0.1758], ["Ga", 0.3333, 0.5, 0.1758], ["Ga", 0.5, 0.8333, 0.1758], ["Ga", 0.5, 0.3333, 0.1758], ["Ga", 0.6667, 0.6667, 0.1758], ["Ga", 0.8333, 1.0, 0.1758], ["Ga", 0.6667, 0.1667, 0.1758], ["Ga", 0.8333, 0.5, 0.1758], ["Ga", 0.0, 0.8333, 0.1758], ["Ga", 1.0, 0.3333, 0.1758], ["N", 0.0, 0.5, 0.1902], ["N", 0.1667, 0.8333, 0.1902], ["N", 0.0, 0.0, 0.1902], ["N", 0.1667, 0.3333, 0.1902], ["N", 0.3333, 0.6667, 0.1902], ["N", 0.3333, 0.1667, 0.1902], ["N", 0.5, 0.5, 0.1902], ["N", 0.6667, 0.8333, 0.1902], ["N", 0.5, 0.0, 0.1902], ["N", 0.6667, 0.3333, 0.1902], ["N", 0.8333, 0.6667, 0.1902], ["N", 0.8333, 0.1667, 0.1902], ["Ga", 0.0, 0.5, 0.2344], ["Ga", 0.1667, 0.8333, 0.2344], ["Ga", 0.0, 0.0, 0.2344], ["Ga", 0.1667, 0.3333, 0.2344], ["Ga", 0.3333, 0.6667, 0.2344], ["Ga", 0.3333, 0.1667, 0.2344], ["Ga", 0.5, 0.5, 0.2344], ["Ga", 0.6667, 0.8333, 0.2344], ["Ga", 0.5, 0.0, 0.2344], ["Ga", 0.6667, 0.3333, 0.2344], ["Ga", 0.8333, 0.6667, 0.2344], ["Ga", 0.8333, 0.1667, 0.2344], ["N", 0.1667, 0.6667, 0.2488], ["N", 0.3333, 1.0, 0.2488], ["N", 0.1667, 0.1667, 0.2488], ["N", 0.3333, 0.5, 0.2488], ["N", 0.5, 0.8333, 0.2488], ["N", 0.5, 0.3333, 0.2488], ["N", 0.6667, 0.6667, 0.2488], ["N", 0.8333, 1.0, 0.2488], ["N", 0.6667, 0.1667, 0.2488], ["N", 0.8333, 0.5, 0.2488], ["N", 0.0, 0.8333, 0.2488], ["N", 1.0, 0.3333, 0.2488], ["H", 0.3333, 1.0, 0.2718], ["H", 0.1667, 0.1667, 0.2718], ["H", 0.3333, 0.5, 0.2718], ["H", 0.5, 0.8333, 0.2718], ["H", 0.6667, 0.6667, 0.2718], ["H", 0.6667, 0.1667, 0.2718], ["H", 0.8333, 0.5, 0.2718], ["H", 0.0, 0.8333, 0.2718], ["H", 1.0, 0.3333, 0.2718], ["O", 0.3084, 0.2339, 0.7872], ["Sc", 0.1726, 0.9888, 0.6991], ["Sc", 0.6681, 0.0294, 0.877], ["Sc", 0.879, 0.5781, 0.8144], ["Sc", 0.8436, 0.4934, 0.6898], ["O", 0.8461, 0.1417, 0.6747], ["O", 0.9892, 0.3335, 0.9071], ["O", 0.5043, 0.3533, 0.9068], ["Sc", 0.4884, 0.1593, 0.9312], ["O", 0.7944, 0.9093, 0.7916], ["O", 0.1717, 0.3289, 0.6765], ["Sc", 0.6865, 0.9939, 0.6993], ["O", 0.8042, 0.6922, 0.8411], ["O", 0.6489, 0.1667, 0.9064], ["Sc", 0.6078, 0.0017, 0.7649], ["Lu", 0.6587, 0.4961, 0.8685], ["Sc", 0.1179, 0.23, 0.8671], ["O", 0.6584, 0.1245, 0.7273], ["O", 0.0109, 0.8407, 0.7251], ["Sc", 0.653, 0.5097, 0.9353], ["O", 0.2513, 0.7362, 0.7886], ["O", 0.3204, 0.6715, 0.9587], ["O", 0.6495, 0.3339, 0.9589], ["O", 0.5293, 0.3104, 0.8374], ["O", 0.3273, 0.5115, 0.9052], ["Sc", 0.7058, 0.5361, 0.757], ["O", 0.0391, 0.3276, 0.7309], ["O", 0.6564, 0.8367, 0.96], ["O", 0.4695, 0.0505, 0.7838], ["O", 0.0159, 0.3217, 0.7919], ["O", 0.2687, 0.2192, 0.8466], ["Sc", 0.6506, 0.7402, 0.8137], ["O", 0.7515, 0.1588, 0.7883], ["Sc", 0.1601, 0.2983, 0.7663], ["O", 0.8869, 0.7016, 0.7766], ["O", 0.3446, 0.5003, 0.7259], ["O", 0.7358, 0.4001, 0.7885], ["O", 0.7906, 0.4206, 0.8471], ["Sc", 0.1753, 0.5194, 0.93], ["O", 0.508, 0.5599, 0.847], ["Sc", 0.4904, 0.8431, 0.9431], ["O", 0.4879, 0.4861, 0.9593], ["Sc", 0.5306, 0.1722, 0.7019], ["Sc", 0.1914, 0.7599, 0.8657], ["Sc", 0.8439, 0.8095, 0.6991], ["O", 0.8336, 0.4741, 0.7327], ["O", 0.2493, 0.9472, 0.8394], ["O", 0.8455, 0.1822, 0.9601], ["O", 0.8225, 0.1923, 0.8489], ["Sc", 0.8529, 0.8631, 0.8688], ["O", 0.9865, 0.0045, 0.9571], ["O", 0.9937, 0.0438, 0.8444], ["Sc", 0.0939, 0.7349, 0.7609], ["Sc", 0.1593, 0.0081, 0.9293], ["O", 0.0406, 0.1049, 0.7846], ["O", 0.6733, 0.8194, 0.6748], ["O", 0.3387, 0.729, 0.8493], ["Sc", 0.3535, 0.3286, 0.7032], ["O", 0.4864, 0.4893, 0.6746], ["O", 0.8383, 0.0004, 0.9038], ["O", 0.1361, 0.6482, 0.9033], ["O", 0.8078, 0.4983, 0.9085], ["Sc", 0.9479, 0.399, 0.8662], ["Sc", 0.34, 0.8287, 0.6998], ["Lu", 0.9906, 0.6775, 0.9299], ["Sc", 0.3979, 0.8899, 0.8159], ["O", 0.6731, 0.8557, 0.8531], ["O", 0.3405, 0.6622, 0.6759], ["O", 0.0061, 0.5452, 0.7832], ["O", 0.0145, 0.4942, 0.6744], ["O", 0.3396, 0.9943, 0.7228], ["O", 0.9981, 0.5096, 0.9575], ["Sc", 0.1445, 0.5216, 0.8119], ["Sc", 0.9424, 0.914, 0.7631], ["O", 0.9867, 0.8497, 0.9049], ["O", 0.2912, 0.4834, 0.7909], ["O", 0.0474, 0.6036, 0.8418], ["O", 0.1969, 0.8473, 0.6737], ["O", 0.5317, 0.0579, 0.8468], ["Sc", 0.0076, 0.162, 0.7022], ["Sc", 0.5186, 0.6517, 0.7009], ["O", 0.5819, 0.5565, 0.7886], ["O", 0.1525, 0.9413, 0.7774], ["O", 0.687, 0.6745, 0.9034], ["O", 0.1559, 0.1843, 0.9091], ["Sc", 0.3518, 0.1126, 0.7602], ["O", 0.5159, 0.9949, 0.6753], ["Sc", 0.1655, 0.4938, 0.7023], ["O", 0.8185, 0.6757, 0.9587], ["Sc", 0.669, 0.2434, 0.8222], ["O", 0.5147, 0.8506, 0.9004], ["O", 0.1643, 0.3458, 0.9564], ["O", 0.6726, 0.3245, 0.6738], ["Sc", 0.3362, 0.3557, 0.9295], ["O", 0.5211, 0.8227, 0.793], ["Sc", 0.1602, 0.062, 0.8146], ["Sc", 0.4263, 0.4051, 0.8145], ["O", 0.4892, 0.0106, 0.9596], ["O", 0.2063, 0.6703, 0.7292], ["O", 0.4806, 0.285, 0.7307], ["Sc", 0.889, 0.1146, 0.8104], ["O", 0.8505, 0.9826, 0.7244], ["O", 0.5123, 0.8258, 0.7266], ["O", 0.1799, 0.165, 0.7254], ["O", 0.3474, 0.168, 0.6756], ["Lu", 0.8137, 0.3256, 0.9331], ["Sc", 0.8043, 0.838, 0.9332], ["Sc", 0.8764, 0.3557, 0.7639], ["O", 0.3266, 0.0407, 0.9026], ["Lu", 0.3705, 0.6674, 0.7617], ["O", 0.1125, 0.3937, 0.8491], ["Sc", 0.3933, 0.1285, 0.8614], ["Sc", 0.9817, 0.1658, 0.9328], ["O", 0.1429, 0.8513, 0.9574], ["Sc", 0.462, 0.6744, 0.8756], ["O", 0.6831, 0.6598, 0.7244], ["O", 0.8459, 0.6617, 0.6722], ["O", 0.3244, 0.172, 0.9561], ["O", 0.0115, 0.9941, 0.6746]]}, "definitions": "The barrier for holes is the channel's valence edge less the insulator's, and that for electrons is the insulator's conduction edge less the channel's. By our own rule, the glass's valence edge passes over one filled level for every 20 anions, which in oxides usually puts it 0.2 to 0.7 eV under the highest, and with nitrogen can put it further. Its conduction edge passes over up to as many empty levels that are spread over fewer than ten atoms.", "run_times": ["r²SCAN and HSE06 on the channel's crystal (4 atoms): 11 s on 16 vCPUs (Intel Xeon).", "melt, quench and vibrations of the glass with PET-MAD, 6 runs (105 atoms): 1,965 to 2,564 s each on 4 vCPUs (AMD EPYC).", "r²SCAN relaxation of the glass in the DFT code, 6 runs (105 atoms): 115 to 315 s each on 16 vCPUs (AMD EPYC).", "levels of the glass in the DFT code, once with HSE06 and twice with dielectric-dependent PBE0, 6 runs (105 atoms): 266 to 938 s each on 16 vCPUs (AMD EPYC, Intel Xeon).", "melt and quench of the insulator on the channel with PET-MAD, 10 runs (287 atoms): 831 to 2,193 s each on 16 vCPUs (AMD EPYC, Intel Xeon).", "r²SCAN relaxation of the stack in the DFT code, 10 runs (377 atoms): 356 to 1,057 s each on 16 vCPUs (AMD EPYC, Intel Xeon)."]}